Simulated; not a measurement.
{"series": "on hydroxylated α-Al₂O₃(0001), with 15.3 bridging OH per nm²: first a precursor of Zr binds at O–H and loses NMe₂ as HNMe₂; and in this step H₂O replaces the grafted group's NMe₂ with OH, releasing HNMe₂", "what_changes": "the rest of the precursor", "about": "These values are gathered from the members' own records, and the series may have further members that aren't given here. A pair of members is compared in the methods that have both. The methods disagree on it if two put it in opposite orders, each by more than any stated margin, and it's otherwise too close to tell if one is within that margin. Signs are counted likewise. A percentage is null where the mean size is within the margin. Agreement between methods doesn't show that they're right.", "quantities": [{"quantity": "the barrier from the lowest earlier minimum on the surface to the saddle, in eV", "methods_and_checks": ["Plane-wave PAW DFT on slabs in VASP 6.6.1, with no zero-point terms. A learned potential proposed the structures, r²SCAN+rVV10 converged them, and any other method is a single point on those. This sort of step missed our check against measurements. Against 4 measured apparent activation energies, of silanes with silica's OH and of water with Al–CH₃, with zero-point terms added, r²SCAN+rVV10 was off by 0.27 eV on average (31% of their mean size), and too low in 2. On the same structures the error was 0.26 eV (30%) in HSE06-D3(BJ), 0.28 eV (33%) in rev-vdW-DF2, 0.48 eV (56%) in RPBE. Of 5 differences over 0.3 eV between those cases, r²SCAN+rVV10 had the right sign in 3, and was off by 0.45 eV (55%) on average. One reference was measured in supercritical CO₂, and one is our slope through two measured rates. No barrier of a metal precursor, or on a nitride, was checked. As a rough test of energies, one molecule's ligand exchanges in r²SCAN+rVV10 released this share of a whole cycle's measured heat, which includes the film's condensation: 72% for Al₂O₃. These checks, and any counts of repeated searches, are from calculations in our DFT code, another code. On our DFT code's structures for 81 cases, VASP's barriers and energies differed from that code's by a mean 0.016 eV in r²SCAN+rVV10 (1.4% of their mean size), by 0.009 eV or less in HSE06-D3(BJ) and RPBE (under 1%), and by 0.031 eV in rev-vdW-DF2 (3%). In the 38 quickest of 64 cases that were repeated whole, r²SCAN+rVV10's values differed by a median 0.013 eV (1%). But three of those searches ended with another path or site, and had values up to fourfold, or 1.5 eV, apart. RPBE has no dispersion term, so can put a state that dispersion binds, as it does a large adsorbed molecule, far too high. The methods' agreement is therefore also counted without it."], "members": [{"member": "Zr(NMe₂)₄", "note": "Its own record lists a doubt. Its barrier is out of a deeper well, in which a bond has already changed.", "r²SCAN+rVV10": 0.46, "HSE06-D3(BJ)": 0.61, "rev-vdW-DF2": 0.5, "RPBE": 0.66}, {"member": "ZrCp(NMe₂)₃", "note": "Its own record lists a doubt. Its barrier is out of a deeper well, in which a bond has already changed.", "r²SCAN+rVV10": 0.35, "HSE06-D3(BJ)": 0.37, "rev-vdW-DF2": 0.35, "RPBE": 0.37}], "agreement": {"margin": 0.03, "all methods but RPBE": {"on_each_member's_sign": {"agree": 2, "disagree": 0}, "on_each_pair's_order": {"agree": 1, "disagree": 0}}, "all methods": {"on_each_member's_sign": {"agree": 2, "disagree": 0}, "on_each_pair's_order": {"agree": 1, "disagree": 0}}, "HSE06-D3(BJ) against r²SCAN+rVV10": {"on_each_member's_sign": {"agree": 2, "disagree": 0}, "on_each_pair's_order": {"agree": 1, "disagree": 0}, "mean_difference": 0.085, "mean_absolute_difference_as_percent_of_the_mean_size": 21.0, "mean_absolute_difference_in_changes_between_members_as_percent_of_their_mean_size": 118.2}, "rev-vdW-DF2 against r²SCAN+rVV10": {"on_each_member's_sign": {"agree": 2, "disagree": 0}, "on_each_pair's_order": {"agree": 1, "disagree": 0}, "mean_difference": 0.02, "mean_absolute_difference_as_percent_of_the_mean_size": 4.9, "mean_absolute_difference_in_changes_between_members_as_percent_of_their_mean_size": 36.4}, "RPBE against r²SCAN+rVV10": {"on_each_member's_sign": {"agree": 2, "disagree": 0}, "on_each_pair's_order": {"agree": 1, "disagree": 0}, "mean_difference": 0.11, "mean_absolute_difference_as_percent_of_the_mean_size": 27.2, "mean_absolute_difference_in_changes_between_members_as_percent_of_their_mean_size": 163.6}}}, {"quantity": "the largest rise on the whole way from the reactants to the products, any desorption included, in eV", "methods_and_checks": ["Plane-wave PAW DFT on slabs in VASP 6.6.1, with no zero-point terms. A learned potential proposed the structures, r²SCAN+rVV10 converged them, and any other method is a single point on those. This sort of step missed our check against measurements. Against 4 measured apparent activation energies, of silanes with silica's OH and of water with Al–CH₃, with zero-point terms added, r²SCAN+rVV10 was off by 0.27 eV on average (31% of their mean size), and too low in 2. On the same structures the error was 0.26 eV (30%) in HSE06-D3(BJ), 0.28 eV (33%) in rev-vdW-DF2, 0.48 eV (56%) in RPBE. Of 5 differences over 0.3 eV between those cases, r²SCAN+rVV10 had the right sign in 3, and was off by 0.45 eV (55%) on average. One reference was measured in supercritical CO₂, and one is our slope through two measured rates. No barrier of a metal precursor, or on a nitride, was checked. As a rough test of energies, one molecule's ligand exchanges in r²SCAN+rVV10 released this share of a whole cycle's measured heat, which includes the film's condensation: 72% for Al₂O₃. These checks, and any counts of repeated searches, are from calculations in our DFT code, another code. On our DFT code's structures for 81 cases, VASP's barriers and energies differed from that code's by a mean 0.016 eV in r²SCAN+rVV10 (1.4% of their mean size), by 0.009 eV or less in HSE06-D3(BJ) and RPBE (under 1%), and by 0.031 eV in rev-vdW-DF2 (3%). In the 38 quickest of 64 cases that were repeated whole, r²SCAN+rVV10's values differed by a median 0.013 eV (1%). But three of those searches ended with another path or site, and had values up to fourfold, or 1.5 eV, apart. RPBE has no dispersion term, so can put a state that dispersion binds, as it does a large adsorbed molecule, far too high. The methods' agreement is therefore also counted without it."], "members": [{"member": "Zr(NMe₂)₄", "note": "Its own record lists a doubt. Its barrier is out of a deeper well, in which a bond has already changed.", "r²SCAN+rVV10": 0.54, "HSE06-D3(BJ)": 0.61, "rev-vdW-DF2": 0.5, "RPBE": 0.66}, {"member": "ZrCp(NMe₂)₃", "note": "Its own record lists a doubt. Its barrier is out of a deeper well, in which a bond has already changed.", "r²SCAN+rVV10": 0.82, "HSE06-D3(BJ)": 0.81, "rev-vdW-DF2": 0.77, "RPBE": 0.37}], "agreement": {"margin": 0.03, "all methods but RPBE": {"on_each_member's_sign": {"agree": 2, "disagree": 0}, "on_each_pair's_order": {"agree": 1, "disagree": 0}}, "all methods": {"on_each_member's_sign": {"agree": 2, "disagree": 0}, "on_each_pair's_order": {"agree": 0, "disagree": 1}}, "HSE06-D3(BJ) against r²SCAN+rVV10": {"on_each_member's_sign": {"agree": 2, "disagree": 0}, "on_each_pair's_order": {"agree": 1, "disagree": 0}, "mean_difference": 0.03, "mean_absolute_difference_as_percent_of_the_mean_size": 5.9, "mean_absolute_difference_in_changes_between_members_as_percent_of_their_mean_size": 28.6}, "rev-vdW-DF2 against r²SCAN+rVV10": {"on_each_member's_sign": {"agree": 2, "disagree": 0}, "on_each_pair's_order": {"agree": 1, "disagree": 0}, "mean_difference": -0.045, "mean_absolute_difference_as_percent_of_the_mean_size": 6.6, "mean_absolute_difference_in_changes_between_members_as_percent_of_their_mean_size": 3.6}, "RPBE against r²SCAN+rVV10": {"on_each_member's_sign": {"agree": 2, "disagree": 0}, "on_each_pair's_order": {"agree": 0, "disagree": 1}, "mean_difference": -0.165, "mean_absolute_difference_as_percent_of_the_mean_size": 41.9, "mean_absolute_difference_in_changes_between_members_as_percent_of_their_mean_size": 203.6}}}, {"quantity": "the saddle's energy from the gas, in eV", "methods_and_checks": ["Plane-wave PAW DFT on slabs in VASP 6.6.1, with no zero-point terms. A learned potential proposed the structures, r²SCAN+rVV10 converged them, and any other method is a single point on those. This sort of step missed our check against measurements. Against 4 measured apparent activation energies, of silanes with silica's OH and of water with Al–CH₃, with zero-point terms added, r²SCAN+rVV10 was off by 0.27 eV on average (31% of their mean size), and too low in 2. On the same structures the error was 0.26 eV (30%) in HSE06-D3(BJ), 0.28 eV (33%) in rev-vdW-DF2, 0.48 eV (56%) in RPBE. Of 5 differences over 0.3 eV between those cases, r²SCAN+rVV10 had the right sign in 3, and was off by 0.45 eV (55%) on average. One reference was measured in supercritical CO₂, and one is our slope through two measured rates. No barrier of a metal precursor, or on a nitride, was checked. As a rough test of energies, one molecule's ligand exchanges in r²SCAN+rVV10 released this share of a whole cycle's measured heat, which includes the film's condensation: 72% for Al₂O₃. These checks, and any counts of repeated searches, are from calculations in our DFT code, another code. On our DFT code's structures for 81 cases, VASP's barriers and energies differed from that code's by a mean 0.016 eV in r²SCAN+rVV10 (1.4% of their mean size), by 0.009 eV or less in HSE06-D3(BJ) and RPBE (under 1%), and by 0.031 eV in rev-vdW-DF2 (3%). In the 38 quickest of 64 cases that were repeated whole, r²SCAN+rVV10's values differed by a median 0.013 eV (1%). But three of those searches ended with another path or site, and had values up to fourfold, or 1.5 eV, apart. RPBE has no dispersion term, so can put a state that dispersion binds, as it does a large adsorbed molecule, far too high. The methods' agreement is therefore also counted without it."], "members": [{"member": "Zr(NMe₂)₄", "note": "Its own record lists a doubt. Its barrier is out of a deeper well, in which a bond has already changed.", "r²SCAN+rVV10": -0.43, "HSE06-D3(BJ)": -0.34, "rev-vdW-DF2": -0.37, "RPBE": 0.17}, {"member": "ZrCp(NMe₂)₃", "note": "Its own record lists a doubt. Its barrier is out of a deeper well, in which a bond has already changed.", "r²SCAN+rVV10": -0.31, "HSE06-D3(BJ)": -0.25, "rev-vdW-DF2": -0.26, "RPBE": 0.13}], "agreement": {"margin": 0.03, "all methods but RPBE": {"on_each_member's_sign": {"agree": 2, "disagree": 0}, "on_each_pair's_order": {"agree": 1, "disagree": 0}}, "all methods": {"on_each_member's_sign": {"agree": 0, "disagree": 2}, "on_each_pair's_order": {"agree": 0, "disagree": 1}}, "HSE06-D3(BJ) against r²SCAN+rVV10": {"on_each_member's_sign": {"agree": 2, "disagree": 0}, "on_each_pair's_order": {"agree": 1, "disagree": 0}, "mean_difference": 0.075, "mean_absolute_difference_as_percent_of_the_mean_size": 20.3, "mean_absolute_difference_in_changes_between_members_as_percent_of_their_mean_size": 25.0}, "rev-vdW-DF2 against r²SCAN+rVV10": {"on_each_member's_sign": {"agree": 2, "disagree": 0}, "on_each_pair's_order": {"agree": 1, "disagree": 0}, "mean_difference": 0.055, "mean_absolute_difference_as_percent_of_the_mean_size": 14.9, "mean_absolute_difference_in_changes_between_members_as_percent_of_their_mean_size": 8.3}, "RPBE against r²SCAN+rVV10": {"on_each_member's_sign": {"agree": 0, "disagree": 2}, "on_each_pair's_order": {"agree": 0, "disagree": 1}, "mean_difference": 0.52, "mean_absolute_difference_as_percent_of_the_mean_size": 140.5, "mean_absolute_difference_in_changes_between_members_as_percent_of_their_mean_size": 133.3}}}, {"quantity": "the adsorption energy, in eV", "methods_and_checks": ["Plane-wave PAW DFT on slabs in VASP 6.6.1, with no zero-point terms. A learned potential proposed the structures, r²SCAN+rVV10 converged them, and any other method is a single point on those. This sort of step missed our check against measurements. Against 4 measured apparent activation energies, of silanes with silica's OH and of water with Al–CH₃, with zero-point terms added, r²SCAN+rVV10 was off by 0.27 eV on average (31% of their mean size), and too low in 2. On the same structures the error was 0.26 eV (30%) in HSE06-D3(BJ), 0.28 eV (33%) in rev-vdW-DF2, 0.48 eV (56%) in RPBE. Of 5 differences over 0.3 eV between those cases, r²SCAN+rVV10 had the right sign in 3, and was off by 0.45 eV (55%) on average. One reference was measured in supercritical CO₂, and one is our slope through two measured rates. No barrier of a metal precursor, or on a nitride, was checked. As a rough test of energies, one molecule's ligand exchanges in r²SCAN+rVV10 released this share of a whole cycle's measured heat, which includes the film's condensation: 72% for Al₂O₃. These checks, and any counts of repeated searches, are from calculations in our DFT code, another code. On our DFT code's structures for 81 cases, VASP's barriers and energies differed from that code's by a mean 0.016 eV in r²SCAN+rVV10 (1.4% of their mean size), by 0.009 eV or less in HSE06-D3(BJ) and RPBE (under 1%), and by 0.031 eV in rev-vdW-DF2 (3%). In the 38 quickest of 64 cases that were repeated whole, r²SCAN+rVV10's values differed by a median 0.013 eV (1%). But three of those searches ended with another path or site, and had values up to fourfold, or 1.5 eV, apart. RPBE has no dispersion term, so can put a state that dispersion binds, as it does a large adsorbed molecule, far too high. The methods' agreement is therefore also counted without it."], "members": [{"member": "Zr(NMe₂)₄", "note": "Its own record lists a doubt. Its barrier is out of a deeper well, in which a bond has already changed.", "r²SCAN+rVV10": -0.73, "HSE06-D3(BJ)": -0.68, "rev-vdW-DF2": -0.67, "RPBE": -0.15}, {"member": "ZrCp(NMe₂)₃", "note": "Its own record lists a doubt. Its barrier is out of a deeper well, in which a bond has already changed.", "r²SCAN+rVV10": -0.61, "HSE06-D3(BJ)": -0.56, "rev-vdW-DF2": -0.56, "RPBE": -0.19}], "agreement": {"margin": 0.03, "all methods but RPBE": {"on_each_member's_sign": {"agree": 2, "disagree": 0}, "on_each_pair's_order": {"agree": 1, "disagree": 0}}, "all methods": {"on_each_member's_sign": {"agree": 2, "disagree": 0}, "on_each_pair's_order": {"agree": 0, "disagree": 1}}, "HSE06-D3(BJ) against r²SCAN+rVV10": {"on_each_member's_sign": {"agree": 2, "disagree": 0}, "on_each_pair's_order": {"agree": 1, "disagree": 0}, "mean_difference": 0.05, "mean_absolute_difference_as_percent_of_the_mean_size": 7.5, "mean_absolute_difference_in_changes_between_members_as_percent_of_their_mean_size": 0.0}, "rev-vdW-DF2 against r²SCAN+rVV10": {"on_each_member's_sign": {"agree": 2, "disagree": 0}, "on_each_pair's_order": {"agree": 1, "disagree": 0}, "mean_difference": 0.055, "mean_absolute_difference_as_percent_of_the_mean_size": 8.2, "mean_absolute_difference_in_changes_between_members_as_percent_of_their_mean_size": 8.3}, "RPBE against r²SCAN+rVV10": {"on_each_member's_sign": {"agree": 2, "disagree": 0}, "on_each_pair's_order": {"agree": 0, "disagree": 1}, "mean_difference": 0.5, "mean_absolute_difference_as_percent_of_the_mean_size": 74.6, "mean_absolute_difference_in_changes_between_members_as_percent_of_their_mean_size": 133.3}}}, {"quantity": "the reaction energy, in eV", "methods_and_checks": ["Plane-wave PAW DFT on slabs in VASP 6.6.1, with no zero-point terms. A learned potential proposed the structures, r²SCAN+rVV10 converged them, and any other method is a single point on those. This sort of step missed our check against measurements. Against 4 measured apparent activation energies, of silanes with silica's OH and of water with Al–CH₃, with zero-point terms added, r²SCAN+rVV10 was off by 0.27 eV on average (31% of their mean size), and too low in 2. On the same structures the error was 0.26 eV (30%) in HSE06-D3(BJ), 0.28 eV (33%) in rev-vdW-DF2, 0.48 eV (56%) in RPBE. Of 5 differences over 0.3 eV between those cases, r²SCAN+rVV10 had the right sign in 3, and was off by 0.45 eV (55%) on average. One reference was measured in supercritical CO₂, and one is our slope through two measured rates. No barrier of a metal precursor, or on a nitride, was checked. As a rough test of energies, one molecule's ligand exchanges in r²SCAN+rVV10 released this share of a whole cycle's measured heat, which includes the film's condensation: 72% for Al₂O₃. These checks, and any counts of repeated searches, are from calculations in our DFT code, another code. On our DFT code's structures for 81 cases, VASP's barriers and energies differed from that code's by a mean 0.016 eV in r²SCAN+rVV10 (1.4% of their mean size), by 0.009 eV or less in HSE06-D3(BJ) and RPBE (under 1%), and by 0.031 eV in rev-vdW-DF2 (3%). In the 38 quickest of 64 cases that were repeated whole, r²SCAN+rVV10's values differed by a median 0.013 eV (1%). But three of those searches ended with another path or site, and had values up to fourfold, or 1.5 eV, apart. RPBE has no dispersion term, so can put a state that dispersion binds, as it does a large adsorbed molecule, far too high. The methods' agreement is therefore also counted without it."], "members": [{"member": "Zr(NMe₂)₄", "note": "Its own record lists a doubt. Its barrier is out of a deeper well, in which a bond has already changed.", "r²SCAN+rVV10": -0.81, "HSE06-D3(BJ)": -0.77, "rev-vdW-DF2": -0.79, "RPBE": -1.23}, {"member": "ZrCp(NMe₂)₃", "note": "Its own record lists a doubt. Its barrier is out of a deeper well, in which a bond has already changed.", "r²SCAN+rVV10": -1.15, "HSE06-D3(BJ)": -1.11, "rev-vdW-DF2": -1.1, "RPBE": -1.74}], "agreement": {"margin": 0.03, "all methods but RPBE": {"on_each_member's_sign": {"agree": 2, "disagree": 0}, "on_each_pair's_order": {"agree": 1, "disagree": 0}}, "all methods": {"on_each_member's_sign": {"agree": 2, "disagree": 0}, "on_each_pair's_order": {"agree": 1, "disagree": 0}}, "HSE06-D3(BJ) against r²SCAN+rVV10": {"on_each_member's_sign": {"agree": 2, "disagree": 0}, "on_each_pair's_order": {"agree": 1, "disagree": 0}, "mean_difference": 0.04, "mean_absolute_difference_as_percent_of_the_mean_size": 4.1, "mean_absolute_difference_in_changes_between_members_as_percent_of_their_mean_size": 0.0}, "rev-vdW-DF2 against r²SCAN+rVV10": {"on_each_member's_sign": {"agree": 2, "disagree": 0}, "on_each_pair's_order": {"agree": 1, "disagree": 0}, "mean_difference": 0.035, "mean_absolute_difference_as_percent_of_the_mean_size": 3.6, "mean_absolute_difference_in_changes_between_members_as_percent_of_their_mean_size": 8.8}, "RPBE against r²SCAN+rVV10": {"on_each_member's_sign": {"agree": 2, "disagree": 0}, "on_each_pair's_order": {"agree": 1, "disagree": 0}, "mean_difference": -0.505, "mean_absolute_difference_as_percent_of_the_mean_size": 51.5, "mean_absolute_difference_in_changes_between_members_as_percent_of_their_mean_size": 50.0}}}]}